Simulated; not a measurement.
{"formula": "MgCd4O5", "space_group": "I-4", "property": "Seebeck coefficient against doping and temperature", "of": {"carriers": "electrons"}, "method": {"name": "Boltzmann equation at a constant relaxation time, on HSE06's bands with spin–orbit coupling, as our own script fitted them to its levels and r²SCAN's", "program": "The DFT code and BoltzTraP2 26.3.1", "known_error": "In our tests on 16 doped crystals with gaps under 1 eV in r²SCAN, it missed 66 measured coefficients by 20 μV/K in the median, and nine in ten by under 70."}, "notes": ["BoltzTraP2 interpolated the bands from 143 k-points that symmetry leaves distinct, and misses further points near the edges by about 1 meV.", "Each mass is that of one parabolic band with as many electrons and the same conductivity or Seebeck coefficient.", "The values without an axis are for grains of all orientations side by side.", "While one sign of carrier conducts, the coefficient depends on how the relaxation time changes with energy, and not on its length. The second set of values has scattering in proportion to the density of states, which in doped crystals missed measurements by more, nearly always falling short, and sometimes had the wrong sign.", "The highest power factor is sought among the dopings of 10¹⁷ to 10²¹ per cm³ that give the coefficient the carriers' own sign, and leave the Fermi level within 0.5 eV of the gap.", "Doping only moves the Fermi level in the static crystal's bands, which is crude at 10²¹ per cm³. Phonon drag and polarons are left out, and whether the crystal can be so doped or so heated isn't calculated.", "The remaining notes are on the crystal's structure and ground state.", "Another structure of this formula, one from Alexandria in space group I4/m, lies 56 meV per atom below the crystal.", "The gap of an oxide of Zn, Cd, In or tetravalent Sn in r²SCAN is often half the real one."], "caution": "Some of these results are doubtful; see the notes after them.", "structure": {"cell": {"a": 7.83, "c": 4.981}, "sites": [["Mg", "2a", 0, 0, 0], ["Cd", "8g", 0.1029, 0.2948, 0.5019], ["O", "2c", 0, 0.5, 0.25], ["O", "8g", 0.0898, 0.8146, 0.7725]], "relaxed_in": "r²SCAN", "starting_structure": "a calculated one, made by putting other elements into a structure from the Materials Project or the Crystallography Open Database and relaxing it with the learned potential PET-OMat"}, "values": {"net_doping_per_cm3": [1e+18, 1e+19, 1e+20, 1e+21], "seebeck_coefficient_microvolt_per_K": {"300 K": [-304, -129, -35, null], "600 K": [-395, -206, -69, null], "900 K": [-451, -258, -100, null]}, "seebeck_coefficient_with_scattering_by_density_of_states_microvolt_per_K": {"300 K": [-254, -90, -16, null], "600 K": [-342, -157, -35, null], "900 K": [-394, -203, -56, null]}, "seebeck_coefficient_by_axis_microvolt_per_K": {"a": {"300 K": [-304, -129, -35, null], "600 K": [-395, -206, -69, null], "900 K": [-451, -258, -100, null]}, "c": {"300 K": [-304, -129, -35, null], "600 K": [-395, -206, -69, null], "900 K": [-451, -258, -100, null]}}, "conductivity_over_relaxation_time_1e18_per_ohm_m_s": {"300 K": [0.12, 1.2, 9.7, null], "600 K": [0.11, 1.1, 9.5, null], "900 K": [0.11, 1.0, 9.3, null]}, "conductivity_over_relaxation_time_by_axis_1e18_per_ohm_m_s": {"a": {"300 K": [0.12, 1.2, 9.7, null], "600 K": [0.11, 1.1, 9.5, null], "900 K": [0.11, 1.1, 9.3, null]}, "c": {"300 K": [0.12, 1.1, 9.6, null], "600 K": [0.11, 1.1, 9.5, null], "900 K": [0.11, 1.0, 9.2, null]}}, "undoped_seebeck_coefficient_microvolt_per_K": {"900 K": -735}, "undoped_seebeck_coefficient_with_scattering_by_density_of_states_microvolt_per_K": {"900 K": -863}, "undoped_seebeck_coefficient_by_axis_microvolt_per_K": {"a": {"900 K": -742}, "c": {"900 K": -721}}, "undoped_conductivity_over_relaxation_time_1e18_per_ohm_m_s": {"900 K": 0.00049}, "undoped_conductivity_over_relaxation_time_by_axis_1e18_per_ohm_m_s": {"a": {"900 K": 0.00049}, "c": {"900 K": 0.00049}}, "undoped_carriers_of_each_sign_per_cm3": {"900 K": 4200000000000000.0}, "fermi_level_above_the_conduction_band_bottom_eV": {"300 K": [-0.02, 0.06, 0.3, null], "600 K": [-0.11, 0.03, 0.29, null], "900 K": [-0.21, -0.02, 0.28, null]}, "conductivity_mass_in_electron_masses": {"300 K": [0.24, 0.24, 0.29, null], "600 K": [0.25, 0.26, 0.3, null], "900 K": [0.26, 0.27, 0.3, null]}, "seebeck_mass_in_electron_masses": {"300 K": [0.23, 0.23, 0.25, null], "600 K": [0.23, 0.24, 0.25, null], "900 K": [0.24, 0.24, 0.26, null]}, "highest_power_factor_over_relaxation_time_1e10_W_per_m_K2_s": {"300 K": 1.9, "600 K": 5.3, "900 K": 9.6}, "doping_at_that_power_factor_per_cm3": {"300 K": 1e+19, "600 K": 3e+19, "900 K": 6e+19}, "seebeck_coefficient_at_that_power_factor_microvolt_per_K": {"300 K": -131, "600 K": -133, "900 K": -132}, "gap_of_these_bands_eV": 1.62}, "ground_state": {"method": "r²SCAN", "program": "dft", "energy_above_hull_meV_per_atom": 102, "magnetic_order": "none"}, "notes_on_the_results": {"notes": ["The bands are r²SCAN's, corrected by a fit to HSE06's own levels at 39 k-points. Near the edges the fit misses a point that is left out of it by about 3 meV, on average.", "The bands have a gap of 1.62 eV, against a gap of 0.66 eV in r²SCAN with spin–orbit coupling.", "Within 0.3 eV of their bottom, the conduction bands have minima at Γ (one valley).", "The undoped values hang on the gap, and the coefficient above all on the assumption that electrons and holes have the same relaxation time. At 900 K they hold only for a perfect crystal, since a real one's defects can outnumber so few carriers. At 900 K the coefficient can be tens of μV/K off, since the sums count no state over 18 kT from the Fermi level. At 300 and 600 K the gap is too wide for the sums to give them.", "A null Seebeck coefficient at one doping is where the Fermi level would lie over 0.5 eV beyond the gap, which wasn't calculated."]}, "run_times": {"this_property": ["r²SCAN+SOC single point with band energies, 6 runs (10 atoms, 160 k-points): from 14 s (bands at 5 k-points) to 41 s (bands at 97 k-points) on 16 vCPUs (Intel Xeon), summing to 2.3 min.", "Gaussian-process model of a hybrid's correction to the bands, 3 runs: 1 s each on 4 vCPUs (AMD EPYC), summing to 3 s.", "HSE06+SOC single point with band energies, 3 runs (10 atoms, 45 k-points, light settings): from 1.8 min (bands at 9 k-points) to 4.4 min (bands at 12 k-points) on 16 vCPUs (Intel Xeon), summing to 8.5 min.", "BoltzTraP2, band interpolation and Boltzmann transport (10 atoms, 18 bands, 143 irreducible k-points): 6 s on 4 vCPUs (AMD EPYC).", "BoltzTraP2, band interpolation and search for valleys (10 atoms, 18 bands, 143 irreducible k-points): 2 s on 4 vCPUs (AMD EPYC).", "Together these used 2.9 vCPU-hours."]}}